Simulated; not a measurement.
{"formula": "HgGa2Se4", "space_group": "I-4", "property": "second-order optical susceptibility", "method": {"name": "r²SCAN perturbation theory to third order, for the electrons at low frequency with the ions held, on the structure from r²SCAN+rVV10", "program": "The DFT code, with our own scripts for the figures over directions", "known_error": "In our tests on CdTe, ZnGeP₂, GaAs and ZnO, whose gaps in r²SCAN are under 1.5 eV, the largest entries were 1.2, 1.2, 1.35 and 3.2 times those measured with infrared light (ZnO's by Zu et al., arXiv:2304.14532), and a smaller entry was far rougher."}, "notes": ["The response has local fields but no excitons, and keeps r²SCAN's own gap, which is about 1.4 eV on its k-mesh, though a mesh can miss the band edges.", "d is half of χ⁽²⁾, in Voigt's notation with x, y and z along a, b and c. Symmetry, and Kleinman's at low frequency, gives the entries that aren't listed, and all change sign in the inverted crystal.", "A powder's d is Kurtz and Perry's root mean square over orientations, which ignores phase matching. The largest d is a size, without its sign.", "Miller's ratio is the powder's d over the cube of the mean linear susceptibility.", "The tests that give the known error had no compound of Hg.", "The values leave out spin–orbit coupling.", "The remaining notes are on the crystal's structure and ground state.", "The gap in r²SCAN+rVV10 is typically 20 to 30% too narrow, by our tests.", "With spin–orbit coupling a gap in r²SCAN+rVV10 is usually too narrow, so it needn't be nearer the real one than the gap without."], "values": {"powder_d_pm_per_V": 45.3, "largest_d_with_pump_and_harmonic_polarised_alike_pm_per_V": 61.8, "light_polarised_for_that_d": "at θ = 55° from z and φ = −39° from x", "d_pm_per_V": {"d14": 52.4, "d31": -11.3}, "refractive_indices_for_light_polarised": {"across c": 2.777, "along c": 2.716}, "miller_ratio_pm_per_V": 0.157}, "structure": {"cell": {"a": 5.756, "c": 10.782}, "sites": [["Hg", "2a", 0, 0, 0], ["Ga", "2b", 0, 0, 0.5], ["Ga", "2c", 0, 0.5, 0.25], ["Se", "8g", 0.2227, 0.24, 0.64]], "relaxed_in": "r²SCAN+rVV10", "starting_structure": "a calculated one from the Materials Project"}, "ground_state": {"method": "r²SCAN+rVV10", "program": "dft", "energy_above_hull_meV_per_atom": 0, "magnetic_order": "none"}, "run_times": {"this_property": ["r²SCAN DFPT Raman tensors and χ⁽²⁾ with their ground state (7 atoms, 4×4×4 k-mesh, 10×10×10 k-mesh for the density and further k-points of its own for the field's response): 6.6 min on 16 vCPUs (AMD EPYC)."]}}